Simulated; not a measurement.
{"formula": "FeBO3", "space_group": "P6_3/mmc", "property": "electric field gradients and quadrupole couplings", "method": {"name": "r²SCAN+U (U = 2.5 eV on Fe)", "program": "dft", "known_error": "In our tests on 74 crystals, none a known magnet or with a U, 83 quadrupole couplings lay typically 10% from the measured ones, but small ones can be far off, and in four salts with nearly degenerate d orbitals Fe's Mössbauer splittings were mostly 1.6 to 3 times too large."}, "notes": ["The gradients are for atoms at rest. Vzz is the tensor's principal value of largest size. A coupling is the size of eQVzz/h, for the isotope's tabulated quadrupole moment Q (Stone, IAEA, INDC(NDS)-0833, 2021).", "The gradients are those of the magnetic state, whose order, uneven filling of the orbitals or slight distortion can give a site a gradient or an asymmetry that the structure's symmetry forbids. Where it makes a site's atoms differ, the largest is given. An NQR line leaves out the hyperfine field of that order, which would split it.", "The remaining notes are on the crystal's structure and ground state.", "In our tests on oxides, the gap in r²SCAN with a U missed measured ones by 0.5 eV on average, and was about as often too wide as too narrow.", "r²SCAN+U can choose the wrong magnetic order, or give one to a crystal that really has none."], "caution": "The crystal's structure or ground state is in some doubt; see the notes after the results.", "structure": {"cell": {"a": 4.96, "c": 5.406}, "sites": [["Fe", "2a", 0, 0, 0], ["B", "2c", "1/3", "2/3", 0.25], ["O", "6h", 0.1737, 0.3474, 0.25]], "relaxed_in": "r²SCAN+U (U = 2.5 eV on Fe)", "starting_structure": "a calculated one from the Alexandria database"}, "values": {"sites": {"Fe": {"Vzz_1e21_V_per_m2": -1.15, "asymmetry": 0.04}, "B": {"Vzz_1e21_V_per_m2": 2.89, "asymmetry": 0.01, "Vzz_axis": "along c", "isotope": "11B", "quadrupole_coupling_size_MHz": 2.84, "highest_NQR_line_MHz": 1.42}, "O": {"Vzz_1e21_V_per_m2": -9.79, "asymmetry": 0.41, "isotope": "17O", "quadrupole_coupling_size_MHz": 6.06, "highest_NQR_line_MHz": 1.76}}}, "ground_state": {"method": "r²SCAN+U", "program": "dft", "energy_above_hull_meV_per_atom": 148, "magnetic_order": "antiferromagnetic"}, "notes_on_the_results": {"notes": ["By Löwdin's projections, B's p orbital along the axis of Vzz holds 0.48 electrons, and the two across it 0.63 each on average. These counts move charge from anions to cations, so they compare only between sites with like neighbours, and to about 0.03 electron. In our tests an imbalance of under 0.2 electron followed the gradient poorly.", "The remaining notes are on the crystal's structure and ground state.", "The crystal lies 148 meV per atom above another structure of this formula, a measured one (COD 1511131) in space group R-3c.", "A non-collinear magnetic order, of which none was calculated, is likely to be lower."]}, "run_times": {"this_property": ["r²SCAN+U single point with electric field gradients (20 atoms, 180 k-points, spin-polarised): 15 s on 16 vCPUs (Intel Xeon).", "r²SCAN+U single point (20 atoms, 180 k-points, spin-polarised): 15 s on 16 vCPUs (AMD EPYC).", "Together these used 8.0 vCPU-minutes."]}}